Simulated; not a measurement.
{"formula": "Ba2YGeSe5", "space_group": "Cmc2_1", "property": "band gap", "method": {"name": "HSE06, without phonons or spin–orbit coupling", "program": "dft", "known_error": "In our tests HSE06 closed several narrow gaps, of up to 0.3 eV, and an optical one of 0.75 eV. A zero can also be false where the real crystal has a lower symmetry."}, "notes": ["The calculation keeps the crystal's symmetry, so it could miss a gap that needs orbitals or charges to order, or atoms to pair."], "structure": {"cell": {"a": 4.461, "b": 18.39, "c": 12.926}, "sites": [["Ba", "4a", 0, 0.1202, 0], ["Ba", "4a", 0, 0.1256, 0.3593], ["Y", "4a", 0, 0.2033, 0.6617], ["Ge", "4a", 0, 0.4453, 0.2525], ["Se", "4a", 0, 0.0407, 0.671], ["Se", "4a", 0, 0.3001, 0.0223], ["Se", "4a", 0, 0.3157, 0.3137], ["Se", "4a", 0, 0.3516, 0.6787], ["Se", "4a", 0, 0.5014, 0.4189]], "relaxed_in": "r²SCAN+rVV10", "starting_structure": "a calculated one from the Alexandria database"}, "values": {"band_gap_eV": 0.0}, "ground_state": {"method": "r²SCAN+rVV10", "program": "dft", "energy_above_hull_meV_per_atom": 40, "band_gap_eV": 0.0, "magnetic_order": "none"}, "run_times": {"this_property": ["HSE06 single point with band energies (18 atoms, 48 k-points, bands at 2 k-points): 1.7 min on 32 vCPUs (AMD EPYC)."]}}